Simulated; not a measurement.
{"formula": "Sr2RhIrO6", "space_group": "C2/m", "property": "surface energy and work function", "of": {"face": "(3 1 0)", "termination": "Sr, with O at 0.14 Å beneath it as cut"}, "method": {"name": "r²SCAN on a slab", "program": "dft", "known_error": "In our r²SCAN tests on four faces of Fe and Ni, work functions were 0.25 to 1.0 eV too low, and Fe's mean surface energy matched measurement; other magnets' are untested."}, "notes": ["The slab was started in the crystal's magnetic order, and no other was tried at the face.", "The surface stress is rough: in our test on one face of a metal, it went from 0.8 to 1.9 N/m with the mesh and the thickness.", "The moments are sizes, for each element's outermost atoms, however deep those lie. Each is within a sphere whose radius is about 0.4 of its atom's shortest bond, so a change in that bond at the face changes the value by that alone.", "The cut breaks 11.4 Sr–O (2.48 to 2.60 Å), 3.8 Ir–O (2.04 Å) and 3.8 Rh–O (2.05 Å) bonds per nm², for the two new faces together.", "The slab is bare and stoichiometric. A learned potential (PET-OMat) chose its cut and starting positions, from which r²SCAN relaxed it. A reconstruction may have been missed, and no other thickness was tried.", "The values leave out spin–orbit coupling.", "The remaining notes are on the crystal's structure and ground state.", "Without a U, r²SCAN can turn an insulating oxide or halide with moments into a metal.", "The magnetic orders were compared without spin–orbit coupling, which is strong on Rh and Ir, and can change which is lowest.", "r²SCAN can give a metal moments that are too large, or that the real one lacks, and can choose the wrong order."], "caution": "The crystal's structure or ground state is in some doubt; see the notes after the results.", "structure": {"cell": {"a": 10.175, "b": 3.204, "c": 7.494, "beta": 90.21}, "sites": [["Sr", "4i", 0.2488, 0, 0.2451], ["Rh", "2a", 0, 0, 0], ["Ir", "2c", 0, 0, 0.5], ["O", "4i", 0.0649, 0, 0.7458], ["O", "4i", 0.3788, 0, 0.9543], ["O", "4i", 0.3807, 0, 0.546]], "relaxed_in": "r²SCAN", "starting_structure": "a guess, made by putting other elements into another crystal's structure, and relaxing or resizing it with learned potentials", "slab": {"atoms": 50, "thickness_A": 11.6, "surface_cell": {"a": 7.0, "b": 7.49, "gamma": 90.2}}}, "values": {"surface_energy_J_per_m2": 1.13, "work_function_eV": 3.41, "tensile_surface_stress_averaged_over_directions_N_per_m": 1.4, "outer_atoms_move_out_from_slab_middle_A": {"Sr": -0.03}, "moment_within_spheres_of_topmost_atoms_μB": {"Ir": 0.54, "Rh": 0.42}, "their_moment_within_spheres_in_the_crystal_μB": {"Ir": 0.57, "Rh": 0.35}}, "ground_state": {"method": "r²SCAN", "program": "dft", "energy_above_hull_meV_per_atom": 0, "magnetic_order": "ferromagnetic", "kind_of_order_is_decided_in_this_method": false}, "notes_on_the_results": {"notes": ["The remaining notes are on the crystal's structure and ground state.", "The magnetic order is undecided, since the lowest states are too close to rank with confidence.", "Spin–orbit coupling takes the ground state's density of states at the Fermi level from 0.21 to 0.29 per eV per atom."]}, "run_times": {"this_property": ["The learned potential PET-OMat, first guess at the structure, which DFT may not use (10 atoms): 8 s on 4 vCPUs (AMD EPYC).", "The learned potential PET-OMat, screening and relaxations of candidate slabs, 3 runs (at most 96 atoms): from 42 s (1 face) to 4.3 min (14 faces) on 16 vCPUs (AMD EPYC), summing to 6.1 min.", "r²SCAN relaxation in a fixed cell, 5 runs (spin-polarised, cell with vacuum): from 56 s (20 atoms, 84 k-points, 5 steps) to 2.8 min (70 atoms, 20 k-points, 6 steps) on 16 vCPUs (AMD EPYC), summing to 10 min.", "r²SCAN single point, 8 runs (spin-polarised): from 58 s (10 atoms, 2,601 k-points) to 3.8 min (70 atoms, 48 k-points, cell with vacuum) on 16 vCPUs (AMD EPYC), summing to 17 min.", "Together these used 8.9 vCPU-hours.", "These runs were for 4 cuts of its faces together."]}}